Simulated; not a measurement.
{"formula": "La4IrTeS2", "space_group": "P2/m", "property": "plasma frequency and Fermi velocity", "method": {"name": "r²SCAN+rVV10", "program": "Our DFT code and BoltzTraP2 26.3.1", "known_error": "In our tests on 28 metals, its plasma frequencies missed the measured ones by 13% in the median and were mostly too high, most of all in the magnets Fe and FeSn, at 1.7 and 2.6 times the measured."}, "notes": ["BoltzTraP2 interpolated the bands from 660 irreducible k-points. The sums over the Fermi surface are at 300 K, without spin–orbit coupling. The plasma frequency is Drude's, unscreened. All electrons are taken to have one mean free path λ, which isn't calculated. Correlations that make electrons heavier are left out."], "structure": {"cell": {"a": 7.436, "b": 4.213, "c": 7.629, "beta": 109.93}, "sites": [["La", "2m", 0.2747, 0, 0.7658], ["La", "2n", 0.2328, 0.5, 0.2179], ["Ir", "1a", 0, 0, 0], ["Te", "1f", 0, 0.5, 0.5], ["S", "1e", 0.5, 0.5, 0], ["S", "1g", 0.5, 0, 0.5]], "relaxed_in": "r²SCAN+rVV10", "starting_structure": "a calculated one from the Alexandria database"}, "values": {"plasma_frequency_eV": 2.39, "rms_fermi_velocity_1e5_m_per_s": 3.17, "resistivity_times_mean_free_path_1e-16_ohm_m2": 30.1, "lowest_plasma_frequency_eV": 1.87, "highest_plasma_frequency_eV": 2.85, "resistivity_times_mean_free_path_along_best_axis_1e-16_ohm_m2": 22.4, "resistivity_times_mean_free_path_along_worst_axis_1e-16_ohm_m2": 44.3}, "ground_state": {"method": "r²SCAN+rVV10", "program": "our DFT code", "energy_above_hull_meV_per_atom": 86, "magnetic_order": "none"}, "repeats": [{"of": "a sum over the Fermi surface", "report": ["Fermi surface at 300 K, on the structure that our DFT code relaxed, by BoltzTraP2 on VASP's bands in r²SCAN+rVV10 without spin–orbit coupling.", "The plasma frequency is 2.79 eV along b, 2.30 normal to the ab plane and 1.83 along a, with a root mean square of 2.34. The root-mean-square velocity is 3.13 × 10⁵ m/s. On its own k-mesh and at 300 K, this sum has 0.60 states per eV and atom at the Fermi level.", "With one mean free path for all electrons, the resistivity times that path is 22.7 × 10⁻¹⁶ Ω m² along b, 31.1 at 6° from the normal to the ab plane and 46.1 at 6° from a, with a harmonic mean of 30.7.", "Each run chooses its own uniform k-mesh, which here has 972 points, so part of any difference from another run may be the mesh's."], "run_times": {"this_calculation": ["BoltzTraP2, band interpolation and Boltzmann transport, 2 runs (8 atoms, 3 bands): 3 s (100 irreducible k-points) and 3 s (275 irreducible k-points) on 4 vCPUs (AMD EPYC)."]}}], "notes_on_the_results": {"notes": ["The plasma frequency is 2.85 eV along b, 2.35 at 7° from the normal to the ab plane and 1.87 at 7° from a, with a root mean square of 2.39. On their own k-mesh, these sums have 0.61 states per eV and atom at the Fermi level.", "The resistivity times λ is 22.4 × 10⁻¹⁶ Ω m² along b, 30.7 normal to the ab plane and 44.3 along a, with a harmonic mean of 30.1."]}, "run_times": {"this_property": ["Our DFT code, r²SCAN+rVV10 single point with band energies, 5 runs (8 atoms, 200 k-points): from 14 s (bands at 100 k-points) to 31 s (bands at 660 k-points) on 16 vCPUs (AMD EPYC), summing to 96 s.", "BoltzTraP2, band interpolation and Boltzmann transport, 3 runs (8 atoms, 3 bands): from 2 s (100 irreducible k-points) to 4 s (660 irreducible k-points) on 4 vCPUs (AMD EPYC), summing to 9 s.", "Together these used 26 vCPU-minutes."]}}